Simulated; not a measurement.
{"fragment": "AlH3(N(CH3)3)", "formula": "AlC3H12N", "covered_by": "Ti*, 25 in the cell, or 17.9 a nm²", "face": "Al₃Ti(110)", "about": "Part of a network of reactions for the thermal atomic layer deposition of Al3Ti on itself. The slab was cut from the crystal at rev-vdW-DF2's lattice (a = 3.833, c = 8.610 Å), and is 8.1 Å thick, with its lowest 57% of atoms held and Al outermost. In rev-vdW-DF2 it had the lowest surface energy of 23 endings of 9 low-index faces that aren't polar, each in its smallest cell, at chemical potentials midway between those of the film's equilibria with its two neighbouring solids. In rev-vdW-DF2's tests of this slab with Cl, CO and an adatom, a finer k-mesh than the energies' moved an energy of adsorption by up to 0.03 eV (1.9%), a wider cell (where the site was the same) by 0.007 eV (0.5%), and more held layers by 0.07 eV (4.5%), where the percentages are of those energies' mean size.", "method": "Plane-wave PAW DFT in our DFT code. rev-vdW-DF2 made the structures and vibrations, from starts that learned potentials proposed, and r²SCAN+rVV10, optB88-vdW and RPBE are single points on those structures. optB88-vdW is close kin to rev-vdW-DF2, so their agreement shows little. RPBE has no dispersion, so it binds large fragments too weakly, to the slab and to each other. A star marks what is adsorbed. Energies are electronic, with no zero-point energy unless they say so. PET-MAD ran with D3 dispersion. The slab is Al66Ti18, with its lowest 48 atoms held, in a cell of 1.40 nm² by 30 Å, with a dipole correction. Its k-mesh is 2×2 shifted for structures and 3×3 shifted for energies, which are extrapolated from a Gaussian smearing of 0.2 eV. Each energy had a search for lower electronic states. rev-vdW-DF2's also tested for a magnet, and the other methods have spin only where it found one. But r²SCAN+rVV10, which favours magnets, was tried with spin on this layer in any case. In a bond or a structure the slab's atoms are marked (s) and the layer's (l), and z is from the slab's highest atom under the layer alone. Atoms count as bonded within 1.22 times the sum of their covalent radii plus 0.1 Å, and hollows of different stacking aren't told apart. Wavenumbers are with the slab held still, so by the reduced mass the stretch of a bond to one of its atoms is too low, by up to about half where that atom is much the lighter. The layer is held still too, so the stretch of a heavy atom's bond to one of its light atoms can be several times too low. The layer serves as the surface. Its atoms stay near their places in the lowest arrangement found in which all touch the slab, and none of the slab's moves by over about 1.8 Å. Each energy is taken against that layer alone. Whatever the equation names is added to the whole layer. Whether such a layer would form, or last at a process's temperature, isn't tested here.", "the_layer_alone_in_rev-vdW-DF2": {"copies_by_their_bonds": {"Ti to 1 Al": 11, "Ti to 4 Al and 1 Ti": 6, "Ti to 5 Al": 6, "Ti to 2 Al": 2}, "contacts_of_bonding_length_between_copies": {"Ti–Ti": 77}, "it_rebuilds_the_face": "It moves atoms of the slab by up to about 1.1 Å."}, "known_errors": ["Against 9 binding energies of H, O and small molecules on Ru, Rh and Ir, derived from measurements, the mean absolute error was 0.33 eV (29% of the mean size) in rev-vdW-DF2, 0.49 (43%) in r²SCAN+rVV10, 0.33 (29%) in optB88-vdW and 0.29 (25%) in RPBE. In rev-vdW-DF2, all of them were too strong. RPBE's error is mostly that of NH₃ and two alkanes, which it binds too weakly or not at all. In rev-vdW-DF2, 7 differences between them of over 0.2 eV (0.61 on average) were 25% off, and 100% had the right sign. So rev-vdW-DF2 missed our pass mark (0.2 eV and 25%, with differences under 50% off and 85% right in sign). Trends between faces are barely tested. No measured case had a halogen, a precursor or a large ligand, or was on Mo or a compound.", "In all 26 whole reactions that were checked against tabulated enthalpies (of metal halides, carbonyls and RuO₄), all four methods put the way from the gaseous precursor to the film too far uphill, by a mean 1.6 to 1.9 eV a molecule (47% to 57% of the mean size). Their spread doesn't show this error, and how it's shared among the steps is unknown.", "That check is of clean faces. Among spectators only two values were checked, water's binding among O on Ru and CO's barrier to burning among O on Rh (with 0.44 of a layer, against the measured 0.5), and the mean absolute error was 0.18 eV (20% of the mean size) in rev-vdW-DF2, 0.33 (37%) in r²SCAN+rVV10, 0.18 (21%) in optB88-vdW and 0.27 (30%) in RPBE. These are too few for a pass.", "A lower arrangement may exist. A fragment that is no step's reactant has seldom had such a start.", "Of 161 random states and tops on covered faces, a search twice as long from another seed found one lower by over 0.1 eV for 29 (18%), by 1.12 eV at most, and only a higher one for 25. It found one for 1 of the 2 that had none.", "In 14 random cases with no spin in the narrower cells, VASP's r²SCAN+rVV10 gave the saddles' heights over their two ends within 0.008 eV of this program's on average (1.0% of their mean size), and 0.04 eV at worst."], "search": "The learned potential PET-MAD relaxed 112 starts, and then 96 changes to the lowest. The starts brought the free molecule down onto the layer, and as that could bond its centre to the surface, 72 more were docked. Another learned potential relaxed the lowest again, with more starts. DFT relaxed 4 of the proposed structures.", "reaction": "AlH3(N(CH3)3)(g) → AlH3(N(CH3)3)*", "its_energy_eV": {"covered": {"rev-vdW-DF2": -4.32, "r²SCAN+rVV10": -4.48, "optB88-vdW": -4.17, "RPBE": -3.24, "range": "1.24 eV, 31% of their mean size (0.31 eV without RPBE)", "signs": "agree"}, "clean": {"rev-vdW-DF2": -1.46, "r²SCAN+rVV10": -1.67, "optB88-vdW": -1.39, "RPBE": -0.62}}, "rise_from_the_clean_face_eV": {"rev-vdW-DF2": -2.86, "r²SCAN+rVV10": -2.81, "optB88-vdW": -2.79, "RPBE": -2.62, "range": "0.24 eV, 9% of their mean size (0.07 eV without RPBE)", "signs": "agree"}, "in_rev-vdW-DF2": {"bonded": "Al to 7 Ti; H to 2 Ti (×3)", "bonded_on_the_clean_face": "Al to 4 Al and 1 Ti; H to 1 Al (×3)", "bonds_to_the_slab_Å": {"Al1–Ti(l)": [2.75, 2.79, 2.81, 2.81, 2.86, 2.87, 3.18], "H15–Ti(l)": [1.98, 2.01], "H16–Ti(l)": [1.91, 1.96], "H17–Ti(l)": [1.91, 1.96]}, "own_bonds_Å": {"Al1–N6": 2.18, "C2–N6": 1.49, "N6–C7": 1.48, "N6–C11": 1.48, "Al1–H15": 2.01, "Al1–H16": 1.93, "Al1–H17": 1.99}, "bader_charge_e": "not given, as its basins were doubtful", "work_function_eV": {"the_layer_alone": 3.64, "with_it": 2.97}, "wavenumbers_cm-1": "51 60 79 136 169 205 253 277 281 303 319 333 416 425 478 580 662 740 801 893 979 981 1002 1029 1033 1066 1080 1097 1199 1224 1227 1251 1269 1361 1387 1413 1421 1428 1437 1444 1447 1467 2839 2912 2919 2925 2956 2999 3009 3040 3044", "structure_Å": "Al1 0.00 0.00 2.90; C2 -0.38 -1.08 5.72; H3 -0.10 -2.05 5.30; H4 -1.46 -0.92 5.54; H5 -0.18 -1.07 6.80; N6 0.39 -0.01 5.04; C7 1.83 -0.26 5.25; H8 2.08 -0.26 6.33; H9 2.09 -1.25 4.82; H10 2.42 0.54 4.76; C11 0.04 1.29 5.67; H12 0.61 2.10 5.18; H13 -1.03 1.49 5.53; H14 0.28 1.27 6.75; H15 -1.98 -0.13 3.22; H16 -0.75 1.75 3.23; H17 -0.55 -1.90 3.12; Ti(l) 0.19 2.64 1.84; Ti(l) 1.60 0.20 0.60; Ti(l) 3.01 -0.94 2.45; Ti(l) -0.96 -0.16 0.29; Ti(l) 0.69 -2.41 1.77; Ti(l) -2.23 1.44 1.98; Ti(l) -2.14 -1.69 2.01"}, "doubts": ["Some of these results are doubtful; see the notes after them."], "notes_on_the_results": {"doubts": ["AlH3(N(CH3)3)* has a moment in r²SCAN+rVV10 that differs from rev-vdW-DF2's by over 2 μB, so that energy may include the slab's own magnetism.", "AlH3(N(CH3)3)* had the program's warning on its electronic state: changed order, unconfirmed state.", "In rev-vdW-DF2 1 of 4 starts of AlH3(N(CH3)3)* didn't stay as they were. The lowest of those moved an atom of the surface by 2.2 Å, 0.17 eV above the given state.", "On PET-MAD 75 of 112 starts of AlH3(N(CH3)3)* broke up, so it may split as it lands. Its state is only the lowest that stayed whole.", "The layer alone had the program's warning on its electronic state: changed order."]}, "run_times": ["a search for a fragment's layers with the learned potential PET-MAD (114 atoms): 2,484 s on 16 vCPUs (AMD EPYC).", "anneals by molecular dynamics, and relaxations with a learned potential, and not DFT (109 atoms): 107 s on one shared H100.", "relaxations with a learned potential, and not DFT, 2 runs (109 to 126 atoms): 1 to 20 s each on one shared H100.", "rev-vdW-DF2 relaxation of a slab in our DFT code, 7 runs (109 to 126 atoms): 332 to 949 s each on 16 vCPUs (AMD EPYC, Intel Xeon).", "rev-vdW-DF2 single point on a slab in our DFT code, with a search for lower electronic states, 5 runs (109 to 126 atoms): 84 to 1,388 s each on 16 vCPUs (AMD EPYC, Intel Xeon).", "a search for a fragment's poses with the learned potential PET-MAD (126 atoms): 2,383 s on 16 vCPUs (AMD EPYC).", "r²SCAN+rVV10 single point on a slab in our DFT code, with a search for lower electronic states, 2 runs (109 to 126 atoms): 252 to 562 s each on 16 vCPUs (AMD EPYC, Intel Xeon).", "optB88-vdW single point on a slab in our DFT code, with a search for lower electronic states, 2 runs (109 to 126 atoms): 161 to 258 s each on 16 vCPUs (Intel Xeon).", "RPBE single point on a slab in our DFT code, with a search for lower electronic states, 2 runs (109 to 126 atoms): 85 to 110 s each on 16 vCPUs (Intel Xeon).", "r²SCAN+rVV10 single point on a slab in our DFT code, with a search for lower electronic states, 2 runs (109 to 126 atoms): 2,375 to 5,134 s each on 32 vCPUs (AMD EPYC, Intel Xeon).", "rev-vdW-DF2 force constants of an adsorbate by finite differences in our DFT code, 3 runs (126 atoms): 655 to 1,642 s each on 16 vCPUs (AMD EPYC, Intel Xeon)."]}